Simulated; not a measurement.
{"formula": "KNbOBr2Cl2", "space_group": "C2", "property": "electric field gradients and quadrupole couplings", "method": {"name": "r²SCAN+rVV10", "program": "dft", "known_error": "In our tests on 74 crystals, 83 quadrupole couplings of various elements lay typically 10% from the measured ones, and within 25% four times in five, though small ones can be far off."}, "notes": ["The gradients are for atoms at rest. Vzz is the tensor's principal value of largest size. A coupling is the size of eQVzz/h, for the isotope's tabulated quadrupole moment Q (Stone, IAEA, INDC(NDS)-0833, 2021).", "The remaining notes are on the crystal's structure and ground state.", "The gap of a halide in r²SCAN+rVV10 is typically 25 to 35% too narrow, by our tests."], "structure": {"cell": {"a": 12.692, "b": 3.994, "c": 7.377, "beta": 107.08}, "sites": [["K", "2a", 0, 0, 0], ["Nb", "2b", 0, 0.4368, 0.5], ["O", "2b", 0, 0.9961, 0.5], ["Br", "4c", 0.1526, 0.5066, 0.8126], ["Cl", "4c", 0.1332, 0.5051, 0.3309]], "relaxed_in": "r²SCAN+rVV10", "starting_structure": "a calculated one from the Open Quantum Materials Database"}, "values": {"sites": {"K": {"Vzz_1e21_V_per_m2": 0.47, "asymmetry": 0.12, "isotope": "39K", "quadrupole_coupling_size_MHz": 0.68, "highest_NQR_line_MHz": 0.341}, "Nb": {"Vzz_1e21_V_per_m2": -13.4, "asymmetry": 0.39, "isotope": "93Nb", "quadrupole_coupling_size_MHz": 103, "highest_NQR_line_MHz": 17.0}, "O": {"Vzz_1e21_V_per_m2": -1.8, "asymmetry": 0.52, "isotope": "17O", "quadrupole_coupling_size_MHz": 1.12, "highest_NQR_line_MHz": 0.319}, "Br": {"Vzz_1e21_V_per_m2": 19.7, "asymmetry": 0.35, "isotope": "79Br", "quadrupole_coupling_size_MHz": 147, "highest_NQR_line_MHz": 75.0}, "Cl": {"Vzz_1e21_V_per_m2": 8.14, "asymmetry": 0.45, "Vzz_axis": "towards a neighbouring Nb", "isotope": "35Cl", "quadrupole_coupling_size_MHz": 16.1, "highest_NQR_line_MHz": 8.31}}}, "ground_state": {"method": "r²SCAN+rVV10", "program": "dft", "energy_above_hull_meV_per_atom": 1, "magnetic_order": "none"}, "notes_on_the_results": {"notes": ["By Löwdin's projections, Cl's p orbital along the axis of Vzz holds 1.71 electrons, and the two across it 1.86 each on average. These counts move charge from anions to cations, so they compare only between sites with like neighbours, and to about 0.03 electron. In our tests an imbalance of under 0.2 electron followed the gradient poorly."]}, "run_times": {"this_property": ["r²SCAN+rVV10 single point with electric field gradients (7 atoms, 225 k-points): 23 s on 4 vCPUs (Intel Xeon).", "r²SCAN+rVV10 single point (7 atoms, 225 k-points): 29 s on 4 vCPUs (Intel Xeon).", "Together these used 3.5 vCPU-minutes."]}}